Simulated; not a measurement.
{"formula": "Ta3W", "space_group": "Fm-3m", "property": "barrier to an atom's migration", "of": {"atom": "Ta", "mechanism": "interstitial", "path": "the easiest"}, "method": {"name": "r²SCAN in a supercell, on paths from nudged elastic bands in the learned potential PET-MAD", "program": "The DFT code, with UPET 0.3.1 and ASE 3.30 for the paths"}, "notes": ["The barrier is the least energy, above the lowest form of one isolated interstitial, at which the hops that were found join into an endless path. The energy to make the interstitial, its binding to other defects, and zero-point motion are left out.", "The supercell has 64 atoms and repeats every 11.3 Å, with the crystal's lattice held. The interstitial is neutral, since the crystal is a metal.", "The potential's own values and the hops' lengths come from structures that the learned potential PET-MAD relaxed and DFT didn't. The potential was trained on r²SCAN.", "The atoms may move in turn, so at the saddle the one that moves farthest needn't be in the bottleneck.", "Within one search, any second potential only recalculates the energies, with no atom moved, and its figures aren't given here.", "An element's sites are numbered in the order in which the structure lists them.", "Fixed settings of the search for hops, unless a run says otherwise: BFGS relaxes the defect's forms to 0.015 eV/Å or for 150 steps, whichever comes first. A band starts with 5 to 9 images between its ends, and has springs of 1 eV/Å² and the improved tangent. FIRE moves it to 0.3 eV/Å or for 25 steps, and then, with its top image climbing and looser limits for the others, to 0.04 eV/Å or for 80 steps. A band that passes a resting place is split there. A top image that hasn't settled is then moved on its own, by BFGS. A hop is given up if its ends relax to other places, if over 0.12 eV/Å is left on its top image, or if an atom jumps over 2.2 Å between images. In a larger cell BFGS relaxes each form and saddle to 0.01 eV/Å or for 110 steps, with a saddle kept from moving along its band. Any band still running 120 minutes into the search is stopped, and so is any relaxation at 180 minutes.", "Fixed settings of DFT's correction of a hop: it takes up to 10 quasi-Newton steps, which start from the potential's force constants and move no atom over 0.2 Å. They end once the next is predicted to change the energy by under 0.02 eV, or 0.06 after the last that is allowed, and that change is added. A saddle whose first forces reach 0.15 eV/Å (rms) is also tested by a step off it, if any step is left.", "The values leave out spin–orbit coupling."], "caution": "Some of these results are doubtful; see the notes after them.", "values": {"barrier_eV": 0.31, "path_crosses_the_crystal": "in all three directions", "hops_calculated_in_DFT": [{"between": "form A and form A", "length_Å": 0.78, "direction": "along ⟨110⟩", "saddle_above_the_lowest_form_eV": 0.18}, {"between": "form B and form B", "atoms_move_by_Å": [2.0, 1.14, 1.14], "saddle_above_the_lowest_form_eV": 0.31}, {"between": "form B and form B", "atoms_move_by_Å": [1.62, 1.14, 1.14], "saddle_above_the_lowest_form_eV": 0.31}, {"between": "form B and form B", "atoms_move_by_Å": [2.0, 1.16, 1.14], "saddle_above_the_lowest_form_eV": 0.36}, {"between": "form A and form A", "length_Å": 2.43, "direction": "along ⟨210⟩", "saddle_above_the_lowest_form_eV": 0.37}, {"between": "form A and form C", "atoms_move_by_Å": [1.4, 1.16], "saddle_above_the_lowest_form_eV": 0.53}, {"between": "form B and form C", "atoms_move_by_Å": [1.16, 1.15, 1.14], "saddle_above_the_lowest_form_eV": 0.53}], "energy_above_the_lowest_form_eV": {"form A": 0.0, "form B": 0.31, "form C": 0.53}, "by_the_learned_potential_alone": {"barrier_without_size_correction_eV": null, "energies_along_the_limiting_hop_without_size_correction_eV": [0.09, 0.14, 0.22, 0.08, 0.03, 0.11, 0.24, 0.15, 0.1], "limiting_hop_bows_by_Å": 0.6}}, "structure": {"cell": {"a": 6.526}, "sites": [["Ta", "4a", 0, 0, 0], ["Ta", "8c", 0.25, 0.25, 0.25], ["W", "4b", 0.5, 0.5, 0.5]], "relaxed_in": "r²SCAN", "starting_structure": "an ordered model of a disordered alloy, made by putting other elements into a structure from the Materials Project or the Crystallography Open Database and relaxing it with the learned potential PET-OMat"}, "ground_state": {"method": "r²SCAN", "program": "dft", "energy_above_hull_meV_per_atom": 24, "magnetic_order": "none"}, "notes_on_the_results": {"notes": ["As the potential relaxes it in this supercell, without DFT, the interstitial can rest in several forms. Form A is at (0.08, 0.16, 0.50), with 1 W at 2.29 Å and 5 Ta at 2.45 to 2.80 Å (1 atom of W has moved 1.1 Å). Form B, which is 0.07 eV higher, is a pair of Ta atoms 2.30 Å apart, in place of one on a site of Ta2. Form C, which is 0.35 eV higher, is a pair of Ta atoms 2.31 Å apart, in place of one on a site of Ta1.", "The limiting hop is nearly flat, with its middle a little below its ends, so the barrier is the interstitial's own energy at those, above its lowest form.", "The barrier isn't corrected for the strain between the defect and its periodic copies, which is often worth 0.1 eV. The potential's correction, from a cell of 256 atoms (18.5 Å), wasn't applied, since the potential is too far from r²SCAN here.", "Where the potential has the limiting hop's saddle, the Ta that moves farthest has 3 Ta at 2.29 to 2.54 Å and 1 W at 2.32 Å (of the other atoms the nearest is Ta, at 2.79 Å). In the potential, and before any correction for the cell's size, the limiting hop has a resting place on the way, 0.21 eV below the saddle.", "On the potential's interstitial and saddle, r²SCAN found forces of 0.17 eV/Å (rms). Relaxing them in r²SCAN moved atoms by up to 0.23 Å. That took 2 steps for the interstitial and 3 steps for the saddle.", "The potential's own barrier has no value, since the top of a hop that may decide the barrier changes from 0.24 to 0.00 eV between supercells of 64 and 256 atoms. Taken as they stand, its energies give 0.22 eV in this supercell.", "The search follows a limited number of forms and hops, and can miss a lower path. Of 23 candidate hops, 9 were followed to a saddle.", "The remaining notes are on the crystal's structure and ground state.", "The crystal lies 24 meV per atom above another structure of this formula, one from Alexandria in space group Immm."]}, "run_times": {"this_property": ["The learned potential PET-MAD, relaxations and nudged elastic bands for an interstitial's hops (65 atoms, at least 9 paths, minima and saddles relaxed again with 257 atoms): 14 min on 16 vCPUs (AMD EPYC).", "The learned potential PET-MAD, finite-difference Hessian to precondition DFT's steps, 10 runs (65 atoms): 36 to 59 s each on 4 vCPUs, summing to 8.4 min.", "r²SCAN single point, 48 runs (65 atoms, 4×4×4 k-mesh): 56 s to 4.4 min each on 16 vCPUs (AMD EPYC), summing to 2.5 h.", "Together these used 44 vCPU-hours."]}}